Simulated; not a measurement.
{"formula": "CuZrTiO5", "space_group": "P2_12_12_1", "property": "electric field gradients and quadrupole couplings", "method": {"name": "r²SCAN+U (U = 3 eV on Cu and 1.4 eV on Ti)", "program": "dft", "known_error": "In our tests on 74 crystals, none a known magnet or with a U, 83 quadrupole couplings lay typically 10% from the measured ones, but small ones can be far off, and in four salts with nearly degenerate d orbitals Fe's Mössbauer splittings were mostly 1.6 to 3 times too large."}, "notes": ["The gradients are for atoms at rest. Vzz is the tensor's principal value of largest size. A coupling is the size of eQVzz/h, for the isotope's tabulated quadrupole moment Q (Stone, IAEA, INDC(NDS)-0833, 2021). A site's number counts its element's sites in the structure's order.", "The gradients are those of the magnetic state, whose order, uneven filling of the orbitals or slight distortion can give a site a gradient or an asymmetry that the structure's symmetry forbids. Where it makes a site's atoms differ, the largest is given. An NQR line leaves out the hyperfine field of that order, which would split it.", "The remaining notes are on the crystal's structure and ground state.", "In our tests on ten oxides and oxychlorides of divalent Cu, the gap in r²SCAN with a U missed measured ones by 0.4 eV on average, and was from 1.0 too narrow to 0.4 too wide.", "r²SCAN+U can choose the wrong magnetic order, or give one to a crystal that really has none."], "caution": "Some of these results are doubtful; see the notes after them.", "structure": {"cell": {"a": 3.599, "b": 6.717, "c": 14.69}, "sites": [["Cu", "4a", 0.001, 0.093, 0.2546], ["Zr", "4a", 0.0818, 0.1676, 0.9035], ["Ti", "4a", 0.099, 0.6486, 0.9256], ["O", "4a", 0.0773, 0.3378, 0.1885], ["O", "4a", 0.0861, 0.384, 0.0153], ["O", "4a", 0.0988, 0.8491, 0.0372], ["O", "4a", 0.1087, 0.4458, 0.8397], ["O", "4a", 0.1124, 0.8695, 0.8509]], "relaxed_in": "r²SCAN+U (U = 3 eV on Cu and 1.4 eV on Ti)", "starting_structure": "a measured one from the Crystallography Open Database"}, "values": {"sites": {"Cu": {"Vzz_1e21_V_per_m2": -11.6, "asymmetry": 0.19, "Vzz_axis": "at 87° to its shortest bond (to O)", "isotope": "63Cu", "quadrupole_coupling_size_MHz": 61.8, "highest_NQR_line_MHz": 31.1}, "Zr": {"Vzz_1e21_V_per_m2": 5.73, "asymmetry": 0.32, "isotope": "91Zr", "quadrupole_coupling_size_MHz": 24.4, "highest_NQR_line_MHz": 7.17}, "Ti": {"Vzz_1e21_V_per_m2": 3.61, "asymmetry": 0.96, "isotope": "49Ti", "quadrupole_coupling_size_MHz": 21.5, "highest_NQR_line_MHz": 4.16}, "O1": {"Vzz_1e21_V_per_m2": -3.68, "asymmetry": 0.81, "isotope": "17O", "quadrupole_coupling_size_MHz": 2.28, "highest_NQR_line_MHz": 0.621}, "O2": {"Vzz_1e21_V_per_m2": -0.91, "asymmetry": 0.96, "isotope": "17O", "quadrupole_coupling_size_MHz": 0.566, "highest_NQR_line_MHz": 0.151}, "O3": {"Vzz_1e21_V_per_m2": 1.98, "asymmetry": 0.88, "isotope": "17O", "quadrupole_coupling_size_MHz": 1.23, "highest_NQR_line_MHz": 0.331}, "O4": {"Vzz_1e21_V_per_m2": 2.82, "asymmetry": 0.46, "isotope": "17O", "quadrupole_coupling_size_MHz": 1.74, "highest_NQR_line_MHz": 0.504}, "O5": {"Vzz_1e21_V_per_m2": 3.06, "asymmetry": 0.61, "isotope": "17O", "quadrupole_coupling_size_MHz": 1.9, "highest_NQR_line_MHz": 0.535}}}, "ground_state": {"method": "r²SCAN+U", "program": "dft", "energy_above_hull_meV_per_atom": 24, "magnetic_order": "antiferromagnetic"}, "notes_on_the_results": {"notes": ["By Löwdin's projections, Cu's d orbitals hold 9.28 electrons, and dxy + dx²−y² − (dxz + dyz)/2 − dz² is −0.63, with z along the axis of Vzz. These counts move charge from anions to cations, so they compare only between sites with like neighbours, and to about 0.03 electron. A positive imbalance makes Vzz more positive, but uneven p orbitals, which aren't counted, often outweigh it.", "Where the asymmetry is near 1, Vzz's sign and axis say little.", "The remaining notes are on the crystal's structure and ground state.", "The electrons with a U may settle in several states, and this is the lowest that a search found in this cell."]}, "run_times": {"this_property": ["r²SCAN+U single point with electric field gradients (32 atoms, 112 k-points, spin-polarised): 79 s on 16 vCPUs (AMD EPYC).", "r²SCAN+U single point (32 atoms, 112 k-points, spin-polarised): 97 s on 16 vCPUs (AMD EPYC).", "Together these used 47 vCPU-minutes."]}}